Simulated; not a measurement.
{"formula": "Ca2TiVO6", "space_group": "P2_1/m", "property": "effective masses", "method": {"name": "r²SCAN+U without spin–orbit coupling or phonons, as the bare bands' conductivity masses, averaged over each edge's carriers at 300 K", "program": "The DFT code and BoltzTraP2 26.3.1", "known_error": "We have no test on magnets or on bands as narrow as its holes', whose masses depend strongly on the functional and the U, and whose real carriers often hop as small polarons."}, "notes": ["A carrier's mass is the harmonic mean over directions.", "The distance to the next band is the least at one k-point, among the states within 0.1 eV of the edge.", "The moments are held in their order, which a real crystal may have lost at 300 K. Another order, even of nearly the same energy, can halve or double a heavy mass.", "These masses can depend strongly on the U, and with the same U two codes differed by a quarter in one of our tests. Real carriers in such a crystal may hop as small polarons, which are left out.", "Coordinates of k are in the reciprocal axes of the conventional cell.", "The remaining notes are on the crystal's structure and ground state.", "r²SCAN+U can choose the wrong magnetic order, or give one to a crystal that really has none.", "A U can give moments to a compound with one d electron that really has none, as it does the metal SrVO₃, and VO₂, whose ions really pair."], "caution": "Some of these results are doubtful; see the notes after them.", "structure": {"cell": {"a": 5.316, "b": 7.618, "c": 5.424, "beta": 90.95}, "sites": [["Ca", "2e", 0.0092, 0.25, 0.5408], ["Ca", "2e", 0.4949, 0.25, 0.0423], ["Ti", "2a", 0, 0, 0], ["V", "2d", 0.5, 0, 0.5], ["O", "2e", 0.5736, 0.25, 0.4828], ["O", "2e", 0.9264, 0.25, 0.9787], ["O", "4f", 0.2167, 0.04, 0.2948], ["O", "4f", 0.2884, 0.0372, 0.7915]], "relaxed_in": "r²SCAN+U (U = 1.4 eV on Ti and 1 eV on V)", "starting_structure": "a calculated one from the Open Quantum Materials Database"}, "values": {"electron_mass_mₑ": 1.1, "electron_masses_by_direction_mₑ": {"at 14° from c": 0.73, "at 14° from the normal to the bc plane": 0.98, "along b": 3.0}, "electron_density_of_states_mass_mₑ": 1.2, "effective_density_of_conduction_states_at_300_K_per_cm3": 3.3e+19, "conduction_bottom_at": "Γ", "distance_to_the_next_conduction_band_of_its_spin_eV": 0.06, "hole_mass_mₑ": 6.1, "hole_masses_by_direction_mₑ": {"at 7° from [10−1]": 3.1, "along b": 7.0, "at 6° from [101]": 31}, "hole_density_of_states_mass_mₑ": 9.9, "effective_density_of_valence_states_at_300_K_per_cm3": 7.8e+20, "valence_top_at": "zone-boundary point k = (0.5, 0.5, 0)", "distance_to_the_next_valence_band_of_its_spin_eV": 1.5}, "ground_state": {"method": "r²SCAN+U", "program": "dft", "energy_above_hull_meV_per_atom": 10, "magnetic_order": "antiferromagnetic"}, "notes_on_the_results": {"notes": ["The gap of these bands, 0.67 eV, is well under HSE06's, 2.10, but HSE06 can overstate the gaps of such compounds, so either may be the nearer."]}, "run_times": {"this_property": ["r²SCAN+U single point with band energies, 5 runs (20 atoms, 200 k-points, spin-polarised): from 37 s (bands at 122 k-points) to 84 s (bands at 320 k-points) on 16 vCPUs (AMD EPYC), summing to 4.5 min.", "BoltzTraP2, band interpolation and Boltzmann transport (20 atoms, 6 bands, 653 irreducible k-points): 9 s on 4 vCPUs (AMD EPYC).", "Together these used 72 vCPU-minutes."]}}